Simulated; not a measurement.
{"property": "capture of carriers at a defect's level", "host": "wurtzite GaN", "formula": "GaN", "space_group": "P6_3mc", "defect": "a vacancy of Ga next to an interstitial H", "symbol": "v_Ga–H_i", "level": "(+1/0)", "series": ["Capture at the levels of v_Ga–H_i in wurtzite GaN", "Capture at the (+1/0) level of v_Ga in wurtzite GaN, alone and with a neighbouring defect", "Capture at the (+1/0) level of H_i in wurtzite GaN, alone and with a neighbouring defect"], "method": "Every value is calculated by DFT, and not measured, in our plane-wave PAW DFT code. Each is under its method's name: the screened hybrid HSE06; DD-r²SCAN, which is r²SCAN with a share of 1/ε∞ = 0.184 of unscreened exact exchange; the middle-range hybrid HISS; or plain r²SCAN, whose gap is too narrow. The cell has 156 sites, on r²SCAN's lattice, with one mean-value k-point and smooth cutoffs centred on 480 eV (HSE06 and HISS) and 510 eV (DD-r²SCAN and r²SCAN). Each charge's start came from a search of many sites, shapes and spins in r²SCAN and HSE06, on an earlier build. HSE06 relaxed those starts. To find two states that a downhill path joins, one charge's structure is then given the other charge and relaxed. Each method relaxed both states at those spins, and followed each along the line through the minima, with closed shells kept unpolarised. Lower electronic states were searched for at both minima's structures, and not at the other points. The points take a looser SCF tolerance than the default, which moved a test's energy by under 0.2 meV. Where the carrier leaves its orbital on the defect, the difference of the two curves is extended as a straight line. Levels have Kumagai and Oba's correction (Phys. Rev. B 89, 195205), and count from that method's own band edges. The ions beyond the cell are added, as a second vibration that a point charge displaces, to the relaxation energies, Huang–Rhys factors, light, barriers and cross-sections. Cross-sections follow Alkauskas, Yan and Van de Walle (Phys. Rev. B 90, 075202), on each method's anharmonic curves. All take HSE06's electron–phonon coupling with the bands within 26 meV of the edge, uncorrected for the cell's charge, and a point charge's Sommerfeld factor at HSE06's harmonic mean mass. That analysis is by our own code. There is no spin–orbit coupling, dispersion term, vibrational entropy or narrowing of the gap by vibrations.", "lab_check": {"result": "This kind missed most of the marks that were set before it was compared with measurements. Only its levels passed. The figures are HSE06's, mostly for Si, Ge and GaN, and no gate oxide or silicon nitride was checked.", "levels": "Passed in HSE06 and DD-r²SCAN, and missed in the other two. 55 of 57 were found, and missed by 0.13 eV on average (10% of the gap), and by up to 0.67. DD-r²SCAN's missed by 0.13, HISS's by 0.18 and r²SCAN's by 0.28. Differences within a host missed by 0.14 eV, which is 90% of their mean size, though those over 0.2 eV had the right sign in 93% of pairs. The only three in oxides (Ga₂O₃ and ZnO) were all about 0.4 eV too shallow (34 to 71% of their depth). HSE06's gaps of GaN and AlN are 8% too narrow, and the other hybrids' 5 to 16% too wide. Oxides' gaps may be further off.", "relaxation_energies": "Missed. 20 were too large by 0.17 eV on average (53% of the measured mean), as an offset and not a factor, and the other hybrids' were larger still. In GaN about 0.07 eV of that comes from how the measured ones are defined. Changes within a host were good to 28%, and those over 0.1 eV had the right sign in 96% of pairs. Ten phonon energies were 37% too low, largely as they leave out the ions beyond the cell.", "light": "Missed. All 16 energies were too low, by 0.45 eV on average (17%; DD-r²SCAN's missed by 12% and HISS's by 11%) and by up to 1.3 in ZnO, though changes over 0.2 eV within a host all had the right sign. Ten widths in GaN were within 11% on average, but their order was unreliable.", "cross_sections": "Missed badly. 30 of 44 got a value. The 16 that release under three times their relaxation energy were off by a median factor of 10, and by up to 10⁵. The other 14 were off by a median factor of about 6,000, and by up to 10¹⁰ or more, nearly all too low, as were all 7 at attractive centres.", "barriers": "Missed. The cross-sections' own had a value for only 11, which missed by 0.02 eV on average, or as much as their size. Of the 16 classical barriers on the curves, 8 were under 0.1 eV, and the rest were 0.12 to 2.3 eV. So a high barrier or a small cross-section here doesn't show that the real capture is slow."}, "known_error": "A random sample, of 69 levels of 25 defects, was repeated in HSE06 in a cell about twice as large, at one k-point. In gaps over 2 eV the levels moved by 0.3% of the gap on average, the relaxation energies by 1.5% of their mean and the barriers by 5% of theirs. In narrower gaps those were 1.3%, 7% and 27%, the last mostly in a few cases. Cross-sections typically moved under twofold, but at worst by over 10⁵ (in Ge). By the later, fuller set of those repeats, about one in nine distances between the minima, and one in seven Huang–Rhys factors, moved by 10% or more. Searching 26 crossings in all coordinates changed their barriers by about 20% of their mean, and lowered 5 by over 0.1 eV. In a small cell, VASP's HSE06 repeated 172 sums of the two relaxation energies to 0.3% of their mean in the wider gaps, and to 0.5% in the narrower. In one more it ended in another electronic state, and was 55% higher. A barrier that rests on an extended curve is rough. Searching 61 defects again, with three times the random moves, found a lower state at 7 of their 183 stable charges (4%).", "definitions": "Q is the mass-weighted distance along the straight line from the higher charge's minimum (x = 0) to the lower's (x = 1). A charge's relaxation energy is its energy at the other's structure above its own minimum. Its phonon energy is from the cell's curvature along Q about that minimum, and its Huang–Rhys factor counts the phonons in its relaxation. A barrier on the curves is the least classical energy at which the two states meet, with the carrier at its band's edge. Tunnelling or a crossing off the line can make a real activation energy far lower, and a repulsive centre's field adds to it. Marcus's is (released − λ)²/4λ, for the mean relaxation energy λ, where the two are within twofold. A capture is inverted if it releases more than the final charge's relaxation energy. Light's energies are vertical ones, between the level and that band's edge. They're given where they lie in the gap and both charges keep the carrier on the defect, and don't show that it glows. A width is at half height, for a Gaussian. It takes one vibration along the line for all those in the cell, and so is narrower than they would give wherever soft and stiff ones both take part. A cross-section is for direct capture by many phonons alone, into one final structure, and is the coefficient over √(3kT/m), with the density-of-states mass. It leaves out capture through excited or hydrogen-like states, other vibrations, Auger capture and light, so a real one can be far larger. The carrier is taken to be in its band, though many oxides trap holes by themselves. A host's atom between the sites, with an empty site beside it, has sometimes just swung aside by about 1 Å, with its bonds whole. A small v is a vacancy.", "notes_with_values_in_HSE06_unless_they_name_another_method": ["Some of these results are doubtful; see the notes after them."], "band_gap_eV": {"HSE06": 3.21, "DD-r²SCAN": 3.69, "HISS": 4.06, "r²SCAN": 2.36}, "level_above_valence_band_eV": {"HSE06": 0.67, "DD-r²SCAN": 0.99, "HISS": 1.18, "r²SCAN": 0.08}, "distance_between_the_minima_u½Å": {"HSE06": 1.94, "DD-r²SCAN": 1.96, "HISS": 2.0, "r²SCAN": 1.31}, "longest_move_of_an_atom_Å": {"HSE06": 0.21, "DD-r²SCAN": 0.21, "HISS": 0.19, "r²SCAN": 0.09}, "part_of_each_relaxation_energy_from_ions_beyond_the_cell_eV": 0.14, "states": [{"charge": 1, "net_spin_μB": 1, "structure_in_HSE06": "One H lies between the sites, with 1 N at 1.02 Å. A 4-fold site of Ga is empty, 1.00 Å from the H.", "relaxation_energy_eV": {"HSE06": 0.61, "DD-r²SCAN": 0.66, "HISS": 0.75, "r²SCAN": 0.32}, "phonon_energy_meV": {"HSE06": 33, "DD-r²SCAN": 34, "HISS": 36, "r²SCAN": 30}, "Huang_Rhys_factor": {"HSE06": 16.0, "DD-r²SCAN": 17.0, "HISS": 19.0, "r²SCAN": 7.4}}, {"charge": 0, "net_spin_μB": 2, "structure_in_HSE06": "One H lies between the sites, with 1 N at 1.02 Å. A 4-fold site of Ga is empty, 1.01 Å from the H.", "relaxation_energy_eV": {"HISS": 0.72, "r²SCAN": 0.33}, "phonon_energy_meV": {"HSE06": 31, "DD-r²SCAN": 33, "HISS": 36, "r²SCAN": 30}, "Huang_Rhys_factor": {"HSE06": 12.0, "DD-r²SCAN": 14.0, "HISS": 18.0, "r²SCAN": 7.9}}], "electron_capture": {"reaction": "v_Ga–H_i(+1) + e⁻ → v_Ga–H_i(0)", "centre": "attractive", "energy_released_eV": {"HSE06": 2.54, "DD-r²SCAN": 2.7, "HISS": 2.88, "r²SCAN": 2.28}, "barrier_rests_on_an_extended_curve_in": "HSE06, DD-r²SCAN and HISS", "barrier_on_the_curves_eV": {"HSE06": "1.4 to over 2.5, by whether the extension is straight or follows the carrier's eigenvalue, whose 1.4 is usually the nearer", "DD-r²SCAN": "1.5 to 2.3, by whether the extension is straight or follows the carrier's eigenvalue, whose 1.5 is usually the nearer", "HISS": "1.6 to 2.0, by whether the extension is straight or follows the carrier's eigenvalue, whose 1.6 is usually the nearer", "r²SCAN": "over 2.5"}, "Marcus's_barrier_eV": {"HSE06": 1.87, "DD-r²SCAN": 1.85, "HISS": 1.56, "r²SCAN": "over 2.5"}, "emitted_light_eV": {"HSE06": 2.08, "DD-r²SCAN": 2.17, "HISS": 2.16, "r²SCAN": 1.95}, "its_width_at_0_K_eV": {"HISS": 0.4, "r²SCAN": 0.33}, "absorbed_light_that_frees_the_carrier_eV": {"HSE06": 3.15, "DD-r²SCAN": 3.36, "HISS": 3.63}, "no_cross_section": "No usable electron–phonon coupling was obtained."}, "hole_capture": {"reaction": "v_Ga–H_i(0) + h⁺ → v_Ga–H_i(+1)", "centre": "neutral", "energy_released_eV": {"HSE06": 0.67, "DD-r²SCAN": 0.99, "HISS": 1.18, "r²SCAN": 0.08}, "barrier_rests_on_an_extended_curve_in": "HSE06 and DD-r²SCAN", "barrier_on_the_curves_eV": {"HSE06": 0.0, "DD-r²SCAN": 0.04, "HISS": 0.06, "r²SCAN": 0.04}, "Marcus's_barrier_eV": {"HSE06": 0.01, "DD-r²SCAN": 0.06, "HISS": 0.07, "r²SCAN": 0.04}, "emitted_light_eV": {"HSE06": 0.06, "DD-r²SCAN": 0.33, "HISS": 0.42}, "absorbed_light_that_frees_the_carrier_eV": {"HSE06": 1.13, "DD-r²SCAN": 1.52, "HISS": 1.9, "r²SCAN": 0.42}, "no_cross_section": "No usable electron–phonon coupling was obtained."}, "agreement_between_methods": {"the_level_lies": {"in the gap's lower half": "HSE06, DD-r²SCAN, HISS and r²SCAN"}, "the_electron's_capture_is": {"inverted": "HSE06, DD-r²SCAN, HISS and r²SCAN"}, "the_hole's_capture_is": {"inverted": "HSE06, DD-r²SCAN and HISS", "not inverted": "r²SCAN"}, "range_of_λ_among_the_hybrids_as_percent_of_its_mean": 32}, "atoms_in_HSE06": {"orbital_that_takes_the_carrier": "By Löwdin's projections at x = 0.5 and one k-point, which can make like atoms differ, it has 76% on N4 (mostly p), and 4% on the half of the atoms that is furthest from the defect.", "bonds_and_near_distances_that_change_most_Å_from_+1_to_0": ["N4–N3 3.586 → 3.412", "N1–N4 3.443 → 3.269", "N2–N4 3.586 → 3.412", "Ga6–N4 1.941 → 1.884", "Ga5–N4 1.941 → 1.884", "Ga4–N4 1.944 → 1.889", "Ga6–N6 1.949 → 1.985", "Ga5–N5 1.949 → 1.985", "Ga4–N7 1.948 → 1.981"], "shortest_distances_between_a_vacancy's_neighbours_Å": ["N–N 3.44 → 3.27 (3.18 in the perfect crystal)", "N–N 3.46 → 3.46 (3.18 in the perfect crystal)", "N–N 3.46 → 3.46 (3.18 in the perfect crystal)", "N–N 3.59 → 3.41 (3.18 in the perfect crystal)", "N–N 3.59 → 3.41 (3.18 in the perfect crystal)", "N–N 3.60 → 3.60 (3.18 in the perfect crystal)"], "columns": "atom | place at x = 0, in Å from the defect's middle | move to x = 1, in Å | moments at x = 0 and 1, in μB | Bader charges likewise", "nearest_atoms": ["H1 | 0.41 -0.24 -0.17 | 0.03 -0.01 0.08 | 0.01 0.01 | 0.37 0.40", "N1 | 1.25 -0.72 -0.49 | 0.00 0.00 0.00 | 0.01 0.01 | -1.50 -1.53", "N2 | -2.21 -0.80 -0.55 | 0.00 0.00 0.00 | 0.75 0.73 | -1.22 -1.24", "N3 | -0.41 2.32 -0.55 | 0.00 0.00 0.00 | 0.76 0.73 | -1.22 -1.24", "N4 | -0.41 0.24 2.37 | 0.00 0.00 -0.21 | -0.74 0.11 | -1.23 -1.62", "Ga1 | 1.19 -0.69 -2.46 | -0.01 0.00 0.02 | 0.00 0.00 | 1.70 1.70", "Ga2 | 1.19 -2.56 0.18 | 0.00 0.01 0.01 | 0.00 0.00 | 1.70 1.70", "Ga3 | 2.81 0.25 0.18 | -0.01 0.00 0.01 | 0.00 0.00 | 1.70 1.70", "Ga4 | 1.24 -0.71 2.78 | -0.09 0.05 -0.04 | -0.02 0.01 | 1.70 1.68", "Ga5 | -0.41 2.13 2.77 | 0.00 -0.10 -0.04 | -0.02 0.00 | 1.70 1.69", "Ga6 | -2.05 -0.71 2.77 | 0.09 0.05 -0.04 | -0.02 0.00 | 1.70 1.69", "N5 | -0.41 2.08 4.72 | 0.00 0.00 -0.01 | -0.04 0.00 | -1.67 -1.69", "N6 | -2.01 -0.69 4.72 | 0.00 0.00 -0.01 | -0.04 0.00 | -1.67 -1.69", "N7 | 1.19 -0.69 4.72 | 0.00 0.00 -0.01 | -0.04 0.01 | -1.67 -1.69"]}, "curves_in_HSE06": {"columns": "x | Q in u½Å | the cell's energy in eV above its own minimum, of v_Ga–H_i(+1) | of v_Ga–H_i(0). Brackets mark a point that the curve leaves out, as one charge's electrons are changing their state there or before it, and a dash one that wasn't obtained.", "points": ["-2.29 | -4.43 | 2.593 | (3.339)", "-1.67 | -3.24 | 1.397 | (2.064)", "-1.10 | -2.13 | 0.601 | (1.187)", "-0.54 | -1.04 | 0.143 | (0.629)", "0.00 | 0.00 | 0.000 | (0.316)", "0.25 | 0.48 | 0.031 | 0.202", "0.50 | 0.97 | 0.121 | 0.099", "0.75 | 1.45 | 0.269 | 0.026", "1.00 | 1.94 | 0.469 | 0.000", "1.58 | 3.07 | (1.020) | 0.157", "2.13 | 4.13 | – | 0.608", "2.71 | 5.24 | – | 1.403", "3.31 | 6.41 | – | 2.602"]}, "host_crystal": {"primitive_cell_Å": ["3.1839 0.0000 0.0000", "-1.5920 2.7574 0.0000", "0.0000 0.0000 5.1846"], "supercell_matrix": [[3, -1, 1], [-2, -3, 2], [1, -2, -2]], "nearest_image_Å": 12.6, "means_over_directions_in_r²SCAN": {"optical_permittivity": 5.43, "static_permittivity": 9.95, "mean_longitudinal_optical_phonon_meV": 91}, "masses_of_one_band_and_valley_in_HSE06": {"electron": {"density_of_states": 0.2, "harmonic_mean": 0.2}, "hole": {"density_of_states": 1.4, "harmonic_mean": 0.51}}}, "notes_on_the_results": {"notes_with_values_in_HSE06_unless_they_name_another_method": ["In the search for starts v_Ga–H_i(+1) had another spin within 0.1 eV, so its spin is undecided.", "v_Ga–H_i(+1) has opposed moments, and may be a broken-symmetry stand-in for its true spin state.", "In the search for starts v_Ga–H_i(0) had another spin within 0.1 eV, so its spin is undecided.", "In HSE06, DD-r²SCAN and HISS v_Ga–H_i(0) changes its electronic state on the way to the conduction band, probably as its remaining hole hops to the carrier's atom. Its curve is extended from before that change."]}, "run_times": ["HSE06 relaxation and search for lower electronic states in our DFT code, 3 runs (156 atoms): 20 to 38 s each on one H200.", "HSE06 in our DFT code: both charges' relaxations, the points of both curves, and the searches for lower electronic states (156 atoms): 183 s on one H200.", "HSE06 relaxation of the perfect supercell, and band edges in the primitive cell, in our DFT code (156 atoms): 19 s on one H200.", "HSE06 electron–phonon couplings with the band edges in our DFT code (156 atoms): 136 s on one H200.", "DD-r²SCAN in our DFT code: both charges' relaxations, the points of both curves, and the searches for lower electronic states (156 atoms): 228 s on one H200.", "DD-r²SCAN relaxation of the perfect supercell, and band edges in the primitive cell, in our DFT code (156 atoms): 17 s on one H200.", "HISS in our DFT code: both charges' relaxations, the points of both curves, and the searches for lower electronic states (156 atoms): 275 s on one H200.", "HISS relaxation of the perfect supercell, and band edges in the primitive cell, in our DFT code (156 atoms): 28 s on one H200.", "r²SCAN in our DFT code: both charges' relaxations, the points of both curves, and the searches for lower electronic states (156 atoms): 1,418 s on 32 vCPUs (Intel Xeon).", "r²SCAN relaxation of the perfect supercell, and band edges in the primitive cell, in our DFT code (156 atoms): 12 s on one H200."]}